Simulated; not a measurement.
{"formula": "CsK4AgP2", "space_group": "P6_3/mmc", "property": "band gap", "method": {"name": "HSE06, without phonons or spin–orbit coupling, but for the values that name the coupling", "program": "dft", "known_error": "In our tests on 80 compounds of Cu or Ag, HSE06 missed the measured gap by 0.35 eV on average, and was usually too narrow."}, "values": {"band_gap_eV": 1.25, "gap_type": "indirect", "valence_top_at": "M", "conduction_bottom_at": "Γ", "least_direct_gap_eV": 1.29, "least_direct_gap_at": "Γ", "band_gap_with_spin_orbit_eV": 1.25}, "structure": {"cell": {"a": 5.743, "c": 18.777}, "sites": [["Cs", "2c", "1/3", "2/3", 0.25], ["K", "4e", 0, 0, 0.1375], ["K", "4f", "1/3", "2/3", 0.0487], ["Ag", "2d", "1/3", "2/3", 0.75], ["P", "4f", "1/3", "2/3", 0.6206]], "relaxed_in": "r²SCAN+rVV10", "starting_structure": "a calculated one, made by putting other elements into a structure from the Materials Project or the Crystallography Open Database and relaxing it with the learned potential PET-OMat"}, "ground_state": {"method": "r²SCAN+rVV10", "program": "dft", "energy_above_hull_meV_per_atom": 8, "band_gap_eV": 0.87, "magnetic_order": "none"}, "notes_on_the_results": {"notes": ["Spin–orbit coupling doesn't change the gap in r²SCAN on this structure, and so is taken not to change HSE06's."]}, "run_times": {"this_property": ["HSE06 single point with band energies (16 atoms, 50 k-points, bands at 4 k-points): 32 s on 32 vCPUs (Intel Xeon).", "r²SCAN single point, 2 runs (16 atoms): 13 s (32 k-points) and 22 s (98 k-points) on 4 vCPUs (Intel Xeon).", "r²SCAN single point with band energies (16 atoms, 72 k-points, bands at 47 k-points): 12 s on 16 vCPUs (Intel Xeon).", "r²SCAN single point with band energies (16 atoms, 72 k-points, bands at 8 k-points): 21 s on 4 vCPUs (Intel Xeon).", "r²SCAN+SOC single point with band energies (16 atoms, 50 k-points, with a search for the band edges over many further k-points): 26 s on 16 vCPUs (Intel Xeon).", "Together these used 31 vCPU-minutes.", "Of these, the runs added for a study of the band edges with spin–orbit coupling (methods run: r²SCAN, r²SCAN+SOC) used 14 vCPU-minutes.", "A calculation may also rest on runs that weren't added for it."]}}